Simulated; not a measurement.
{"formula": "Cs3Sc3SnS8", "space_group": "R-3m", "property": "refractive index and optical absorption", "method": {"name": "r²SCAN+rVV10 by independent particles, moved to HSE06's gap, without excitons, local fields, phonons or spin–orbit coupling", "program": "dft", "known_error": "In our tests on 54 crystals with direct gaps over 1.2 eV, it missed the refractive index measured below the gap by 3% on average, while Abbe numbers were about a quarter too high, and absorption near the edge was often only half the measured."}, "notes": ["The onsets share the error of HSE06's gap. In our tests on 150 semiconductors to which it gave 1 to 4 eV, HSE06 missed the measured gap by 0.3 eV on average, and was up to about 1 eV too narrow in ionic ones."], "caution": "Some of these results are doubtful; see the notes after them.", "values": {"refractive_index_at_long_wavelengths": 2.32, "electronic_permittivity": 5.38, "refractive_index_at_589_nm": 2.44, "refractive_index_at_589_nm_by_polarisation": {"across c": 2.5, "along c": 2.31}, "birefringence_at_long_wavelengths": 0.173, "birefringence_at_589_nm": 0.194, "abbe_number": null, "onset_of_direct_absorption_at_1_per_μm_eV": 1.5, "onset_above_band_gap_eV": 0.09, "onset_of_direct_absorption_at_10_per_μm_eV": 3.18, "direct_absorption_at_589_nm_per_μm": 1.1, "efficiency_of_an_ideal_solar_cell_0.5_μm_thick_by_direct_absorption_percent": 24.5}, "structure": {"cell": {"a": 7.587, "c": 24.308}, "sites": [["Cs", "9d", 0.5, 0, 0.5], ["Sc", "9e", 0.5, 0, 0], ["Sn", "3a", 0, 0, 0], ["S", "6c", 0, 0, 0.276], ["S", "18h", 0.1657, 0.8343, 0.058]], "relaxed_in": "r²SCAN+rVV10", "starting_structure": "a calculated one from the Alexandria database"}, "ground_state": {"method": "r²SCAN+rVV10", "program": "dft", "energy_above_hull_meV_per_atom": 40, "magnetic_order": "none"}, "notes_on_the_results": {"notes": ["Every transition is moved up by 0.61 eV, which makes the least direct gap 1.42 eV, as in HSE06. That is also its band gap.", "The transition across r²SCAN+rVV10's least direct gap, at Γ, is weak: its Kane energy 2|p|²/m is 0.41 eV, as a mean over polarisations (0.61 across c and 0.00 along c). That is summed over the 2 transitions within about 0.03 eV of the lowest. The first transition at that point whose mean Kane energy is 1 eV or more lies 1.53 eV higher.", "Some polarisation reaches 1 per μm at 1.46 eV, and at 3.17 eV all of them do, a spread of 1.71 eV. By axis, it is first reached at 1.46 eV across c and 3.17 eV along c. In between, the strongest absorption falls back to 1.4 per μm, at 2.20 eV.", "Up to 8 eV, the mean ε₂, smoothed by 0.1 eV, has peaks of 0.45 at 1.7 eV, 4.0 at 3.6 eV, 8.1 at 5.8 eV and 7.3 at 6.7 eV.", "Light of 589 nm lies above the direct gap, so the index there is the real part of a complex one, which we haven't tested and which can change fast with the wavelength. The mean index rises by 0.1471 from 656 to 486 nm, for an Abbe number of 9.8, which doesn't count, since the crystal absorbs at or near those wavelengths.", "Sunlight (AM1.5G) offers 32.2 mA/cm² above the band gap of 1.42 eV, of which a film 500 nm thick on a mirror, with no reflection at its front, absorbs 23.9. With only the radiative loss of a perfect absorber with that gap, a film's efficiency would be 24.5%.", "The remaining notes are on the crystal's structure and ground state.", "At its size, the gap in r²SCAN+rVV10 is typically 20 to 40% too narrow, by our tests, and can be under half the real one."]}, "run_times": {"this_property": ["HSE06 single point with band energies (15 atoms, 50 k-points, bands at 2 k-points): 34 s on 16 vCPUs (Intel Xeon).", "r²SCAN+rVV10 single point with independent-particle optics (15 atoms, 108 k-points, 149 bands, k·p interpolation between the k-points): 1.7 min on 4 vCPUs (Intel Xeon).", "r²SCAN+rVV10 single point with independent-particle optics (15 atoms, 108 k-points, 1 k-point for the optics, 39 empty bands): 46 s on 4 vCPUs (Intel Xeon).", "Together these used 19 vCPU-minutes."]}}